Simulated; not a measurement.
{"formula": "CuInSiS4", "space_group": "I-4", "property": "point defect", "of": {"defect": "Sn on In's site"}, "method": {"name": "DD-RSH-CAM supercell at one k-point, with the atoms held where r²SCAN left them after a search in PBEsol, and corrected for its size", "program": "VASP 6.6.1, with our DFT code for the band gap and the permittivities, and pydefect 0.10.1 for the correction", "known_error": "Seventeen donors' levels were 0.19 eV from measured ones on average, but the six deeper than 0.1 eV were 0.4 off and the worst 1.7."}, "notes": ["Charges from +1 to −1 were calculated, in a supercell of 56 atoms whose images lie 11.2 Å apart. There, at one mean-value k-point, away from Γ, VASP relaxed ten defect structures with PBEsol, and then, with r²SCAN, the best at each charge that the defect held. A relaxation stops, often at its first step in the second functional, once it is predicted to gain under 4 meV more in the first or 8 meV in the second, and that gain is counted. One that runs out of steps may have up to 50 meV left. The size correction (after Kumagai and Oba) uses a static permittivity of 8.7 to 9.6 by axis.", "Only the nearest neighbours are listed, so longer bonds may be left out.", "The remaining notes are on the crystal's structure and ground state.", "r²SCAN puts Cu's and Ag's filled d levels too high, so such a compound's gap is typically 0.6 to 1.1 eV too narrow, and can close."], "caution": "Some of these results are doubtful; see the notes after them.", "structure": {"cell": {"a": 5.597, "c": 9.74}, "sites": [["Cu", "2a", 0, 0, 0], ["In", "2b", 0, 0, 0.5], ["Si", "2c", 0, 0.5, 0.25], ["S", "8g", 0.2167, 0.2547, 0.1375]], "relaxed_in": "r²SCAN", "starting_structure": "a calculated one, made by putting other elements into a structure from the Materials Project or the Crystallography Open Database and relaxing it with the learned potential PET-OMat"}, "values": {"host_band_gap_eV": 3.39, "stable_charges": [1, 0, -1], "transition_levels": [{"charges": "+1/0", "above_valence_band_eV": 2.26, "below_conduction_band_eV": 1.13}, {"charges": "0/-1", "above_valence_band_eV": 2.42, "below_conduction_band_eV": 0.98}]}, "ground_state": {"method": "r²SCAN", "program": "our DFT code", "energy_above_hull_meV_per_atom": 0, "magnetic_order": "none"}, "notes_on_the_results": {"notes": ["VASP then ran DD-RSH-CAM on three of the defect's structures and on the perfect cell, with the atoms held. Those are the states that were stable in r²SCAN or might become so, and the hybrid hasn't tested any other charge. The valence-band top is the perfect cell's highest level, moved by r²SCAN's step from its k-point to the true top, and the gap of 3.4 eV is DD-RSH-CAM's by our DFT code. DD-RSH-CAM's share of exact exchange falls from 100% at short range to 16% at long range, which is the inverse of the crystal's electronic permittivity, and is half way between at 0.4 Å. In our tests DD-RSH-CAM gives Cu₂O its measured gap, but makes those of CuCl, CuBr and CuI 0.5 to 0.8 eV too wide.", "As the Fermi level rises through the gap, the defect's charge goes from +1 to 0, then −1. (+1/0) lies 2.26 eV above the valence-band top and 1.13 eV below the conduction-band bottom. (0/−1) lies 2.42 eV above the valence-band top and 0.98 eV below the conduction-band bottom.", "Counting from the valence-band top, the study from r²SCAN's energies, in HSE06's gap of 2.7 eV, has (+1/0) at 1.59 eV; (0/−1) at 1.89 eV. That puts (+1/0) 1.13 eV and (0/−1) 0.83 eV below HSE06's conduction-band bottom.", "At a charge of +1, it has 4 S at 2.46 Å, where In had 4 S at 2.49 Å. At a charge of 0, with one unpaired electron and 87% of the atoms' spin on one Sn and four S, it has 4 S at 2.61 Å, where In had 4 S at 2.49 Å. At a charge of −1, it has 4 S at 2.68 to 2.86 Å, where In had 4 S at 2.49 Å, and lies 0.3 Å off the site.", "The charge 0 is stable by only 0.08 eV, which is within this method's error, so it may not be stable at all."]}, "run_times": {"this_property": ["Our DFT code, r²SCAN DFPT permittivity and Born charges with their ground state (7 atoms, 5×5×5 k-mesh, further k-points of its own for the field's response): 12 s on 16 vCPUs (AMD EPYC).", "Our DFT code, RPA@r²SCAN dielectric matrix at one q-point with its ground state (7 atoms, 4 k-points, 636 empty bands, 150 eV screening cutoff): 7 s on 16 vCPUs (AMD EPYC).", "Our DFT code, DD-RSH-CAM single point (7 atoms, 4×4×4 k-mesh): 18 s on 16 vCPUs (AMD EPYC).", "Our DFT code, DD-RSH-CAM's screened stand-in single point with band energies (7 atoms, 4×4×4 k-mesh, bands at 1 k-point): 35 s on 16 vCPUs (AMD EPYC).", "Our DFT code, r²SCAN single point (7 atoms, 4×4×4 k-mesh): 5 s on 4 vCPUs (Intel Xeon 6975P-C).", "Our DFT code, HSE06 single point with band energies (7 atoms, 4×4×4 k-mesh, bands at 1 k-point): 21 s on 16 vCPUs (AMD EPYC).", "Our DFT code, r²SCAN single point with band energies (7 atoms, 128 k-points, bands at 4 k-points): 6 s on 4 vCPUs (Intel Xeon 6975P-C).", "Our DFT code, r²SCAN DFPT Γ-point phonons, permittivity and Born charges with their ground state (7 atoms, 5×5×5 k-mesh, further k-points of its own for the field's response): 25 s on 16 vCPUs (AMD EPYC).", "pydefect, finite-size charge corrections, 11 runs: 2 s each on 4 vCPUs (Intel Xeon), summing to 22 s.", "Its runs, timed or not, include those on the perfect crystal, and the semilocal search for the defect's structures."]}}